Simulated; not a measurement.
{"stack": "HfO₂/SiO₂ on Si₀.₅Ge₀.₅(001)", "model": "The clean cell has 289 atoms and is 10.9 × 10.9 Å in the plane. It repeats 16 Å of Si₀.₅Ge₀.₅, 6 Å of amorphous SiO₂, 10 Å of amorphous HfO₂ and 6 Å of amorphous SiO₂, with no vacuum. The cell is a periodic stack of 16 Å of Si₀.₅Ge₀.₅(001), at Si's r²SCAN lattice in the plane, and 10 Å of amorphous HfO₂, of about 9.5 g/cm³, with 6 Å of amorphous SiO₂ between them on each side. The alloy is ordered, and its outermost plane on each face is all Si. The channel's two faces have 24 Si–O and 4 Si–H bonds, and 2 Si–Si between their own atoms. The film has just enough oxygen to close every shell. The learned potentials NEP89 and PET-MAD melted the film and cooled it over about 160 ps, with restraints that kept the faces' chosen bonds, the layers and a small dipole, and kept it from crystallising. It was chosen from several such quenches for a clean gap and a weak field in the channel, in r²SCAN, as HfO₂/SiO₂ on Si(001), whose elements were then changed. r²SCAN made and undid 12 defects in it, to let it settle, and relaxed its atoms and its period. A real interface has many local structures, and this is only one model.", "method": "Plane-wave PAW DFT, with waves that fade out about a cutoff of 510 eV and end at 561, the one k-point (¼, ¼, ¼) and 0.01 eV of Gaussian smearing. The meta-GGA r²SCAN and the screened hybrid HSE06 each relaxed all the atoms, at a fixed lattice. A layer's band edges are calculated apart, in the same functional on a k-mesh, and lined up by the potential at its inner atoms. They are the bulk material's, and lack a thin layer's confinement, though a monolayer's are those of the lone sheet. A crystal's have r²SCAN's shift from spin–orbit coupling, which nothing else has, and a glass's lie in the tails of its bands. The edges of Si₀.₅Ge₀.₅ are its own crystal's, with the stack's lattice, over the whole zone and with r²SCAN's shift from spin–orbit coupling. The edges of amorphous SiO₂ are the mean highest filled and lowest empty levels of 6 bulk cells of about 110 atoms, less any on an atom that lacks a bond. They lie in its bands' tails, lack spin–orbit coupling, and in HSE06 scatter by 0.03 and 0.02 eV. Learned potentials quenched those cells, which were picked from more for a low energy and a wide gap, and DFT relaxed them. The edges of amorphous HfO₂ are the mean highest filled and lowest empty levels of 6 bulk cells of about 110 atoms. They lie in its bands' tails, lack spin–orbit coupling, and in HSE06 scatter by 0.10 and 0.05 eV. Learned potentials quenched those cells, which were picked from more for a low energy and a wide gap, and DFT relaxed them.", "known_errors": "Against 36 measured valence offsets at insulators, HSE06 was 0.73 eV off on average (36% of their size), mostly too low. That missed our marks, but beat predicting no change between like cases. Against 21 measured barriers for electrons, counted from either edge of the channel, HSE06 was 0.62 eV off on average (19% of their size). That missed our marks, but beat predicting no change between like cases. Laboratories differ by over 1 eV on several of these pairs, and many samples have an interlayer that these stacks lack. This stack's HSE06 barrier for holes from amorphous HfO₂ into amorphous SiO₂, as a mean over its interfaces, is 0.54 eV (53%) under the median of 2 laboratories' measurements. This stack's HSE06 barrier for electrons from Si₀.₅Ge₀.₅ into amorphous SiO₂, as a mean over its interfaces, is 0.75 eV (24%) under one laboratory's measurement. So small an interface with a glass has a dipole of its own: over the unstrained models of SiO₂ on Si(001), HSE06's barrier for holes runs from 3.4 to 4.1 eV, a range of 18%. G₀W₀'s edges aren't shown to be better than the hybrids'. It has no vertex terms or vibrations, its gap of Si is 1.41 eV, or 26% over the 1.12 measured at room temperature, and a start from r²SCAN made seven crystals' gaps 6 to 15% narrower.", "band_offsets": [{"at": "interface 1, the upper (001) face of Si₀.₅Ge₀.₅ under SiO₂", "from": "Si₀.₅Ge₀.₅", "into": "amorphous SiO₂", "barrier for holes, eV": {"HSE06": 4.49, "HISS": 5.02, "TASK": 4.25, "r²SCAN": 3.86}, "barrier for electrons, eV": {"HSE06": 2.25, "HISS": 2.54, "TASK": 3.52, "r²SCAN": 2.08}}, {"at": "interface 2, the first interface of SiO₂ with HfO₂", "from": "amorphous SiO₂", "into": "amorphous HfO₂", "barrier for holes, eV": {"HSE06": -0.3, "HISS": -0.39, "TASK": -0.33, "r²SCAN": -0.23}, "barrier for electrons, eV": {"HSE06": -1.61, "HISS": -1.8, "TASK": -2.85, "r²SCAN": -1.69}}, {"at": "interface 3, the second interface of SiO₂ with HfO₂", "from": "amorphous SiO₂", "into": "amorphous HfO₂", "barrier for holes, eV": {"HSE06": -0.64, "HISS": -0.75, "TASK": -0.65, "r²SCAN": -0.55}, "barrier for electrons, eV": {"HSE06": -1.28, "HISS": -1.44, "TASK": -2.53, "r²SCAN": -1.37}}, {"at": "interface 4, the lower (001) face of Si₀.₅Ge₀.₅ under SiO₂", "from": "Si₀.₅Ge₀.₅", "into": "amorphous SiO₂", "barrier for holes, eV": {"HSE06": 4.29, "HISS": 4.85, "TASK": 4.07, "r²SCAN": 3.66}, "barrier for electrons, eV": {"HSE06": 2.45, "HISS": 2.71, "TASK": 3.71, "r²SCAN": 2.28}}], "layers": [{"material": "Si₀.₅Ge₀.₅", "heights_angstrom": [-0.2, 16.0], "bulk_gap_eV": {"HSE06": 0.74, "HISS": 0.98, "TASK": 0.72, "r²SCAN": 0.42}, "the edges' shifts by G₀W₀ from HSE06, in the bulk crystal, eV": {"valence": -0.55, "conduction": -0.31}, "HSE06's slope of an electron's energy along z, eV/nm, by a fit that is drawn towards zero where the sites scatter": -0.03}, {"material": "amorphous SiO₂", "heights_angstrom": [16.0, 22.3], "bulk_gap_eV": {"HSE06": 7.47, "HISS": 8.54, "TASK": 8.5, "r²SCAN": 6.36}, "HSE06's slope of an electron's energy along z, eV/nm, by a fit that is drawn towards zero where the sites scatter": 0.76}, {"material": "amorphous HfO₂", "heights_angstrom": [22.3, 32.5], "bulk_gap_eV": {"HSE06": 5.55, "HISS": 6.36, "TASK": 5.32, "r²SCAN": 4.44}, "HSE06's slope of an electron's energy along z, eV/nm, by a fit that is drawn towards zero where the sites scatter": 0.02}, {"material": "amorphous SiO₂", "heights_angstrom": [32.5, 38.2], "bulk_gap_eV": {"HSE06": 7.47, "HISS": 8.54, "TASK": 8.5, "r²SCAN": 6.36}, "HSE06's slope of an electron's energy along z, eV/nm, by a fit that is drawn towards zero where the sites scatter": 0.15}], "this_cell's_own_gap_at_its_k_point_eV": {"HSE06": 1.53, "HISS": 1.8, "TASK": 1.48, "r²SCAN": 1.14}, "structure_in_HSE06": {"lattice_angstrom": [[10.888, 0.0, 0.0], [0.0, 10.888, 0.0], [1.095, -0.371, 38.397]], "symbols": ["Si", "Si", "Si", "Si", "Si", "Si", "Si", "Si", "Ge", "Si", "Si", "Si", "Si", "Si", "Ge", "Si", "Ge", "Si", "Ge", "Ge", "Ge", "Ge", "Ge", "Si", "Ge", "Si", "Si", "Si", "Si", "Si", "Ge", "Si", "Ge", "Ge", "Ge", "Si", "Ge", "Si", "Ge", "Ge", "Si", "Si", "Ge", "Si", "Ge", "Si", "Si", "Si", "Ge", "Ge", "Ge", "Si", "Ge", "Si", "Ge", "Ge", "Si", "Si", "Ge", "Si", "Ge", "Si", "Si", "Si", "Ge", "Si", "Ge", "Ge", "Ge", "Ge", "Ge", "Si", "Ge", "Si", "Si", "Si", "Si", "Si", "Ge", "Si", "Ge", "Si", "Ge", "Ge", "Ge", "Ge", "Ge", "Si", "Si", "Si", "Si", "Si", "Si", "Si", "Si", "Si", "O", "O", "O", "O", "O", "H", "O", "H", "O", "O", "O", "O", "O", "O", "O", "O", "O", "H", "O", "H", "O", "O", "Si", "O", "O", "Hf", "Hf", "O", "O", "Hf", "O", "O", "O", "O", "Si", "O", "O", "O", "Si", "Hf", "O", "Si", "O", "Hf", "Hf", "O", "O", "Hf", "O", "O", "O", "Hf", "O", "Hf", "O", "O", "O", "Si", "O", "O", "O", "O", "O", "Si", "O", "O", "O", "O", "O", "Si", "O", "Hf", "O", "Hf", "O", "O", "O", "Hf", "Si", "Hf", "O", "O", "O", "O", "Si", "Hf", "O", "O", "Si", "O", "O", "O", "Si", "O", "O", "O", "O", "O", "O", "O", "O", "Si", "O", "O", "O", "Hf", "Si", "Hf", "O", "Hf", "O", "Hf", "O", "O", "Si", "O", "O", "O", "O", "Hf", "Si", "O", "O", "O", "O", "Si", "O", "Si", "O", "O", "O", "Si", "O", "Hf", "O", "O", "O", "O", "O", "O", "O", "O", "Hf", "O", "O", "O", "Si", "O", "Hf", "O", "O", "O", "O", "Hf", "Si", "O", "Hf", "Si", "Hf", "O", "Si", "O", "O", "Hf", "O", "O", "O", "O", "O", "Hf", "O", "Hf", "Si", "O", "Si", "O", "O", "Hf", "Si", "O", "O", "Hf", "O", "O", "O", "Si", "Hf", "O", "Hf", "O", "Hf", "O", "O"], "positions_angstrom": [[1.6, 1.72, 0.28], [4.03, 3.84, 0.18], [1.97, 7.05, 0.25], [4.03, 9.43, 0.24], [7.48, 1.79, 0.44], [9.1, 3.6, 0.46], [7.21, 6.96, 0.36], [9.46, 9.26, 0.15], [0.07, 2.78, 1.68], [2.83, 0.08, 1.51], [0.2, 8.09, 1.45], [3.02, 5.48, 1.58], [5.64, 2.73, 1.56], [8.47, 0.03, 1.58], [5.6, 8.21, 1.54], [8.3, 5.4, 1.69], [1.55, 4.19, 2.98], [4.25, 1.37, 2.92], [1.54, 9.5, 2.89], [4.31, 6.83, 3.03], [6.92, 4.08, 3.07], [9.75, 1.3, 3.12], [7.01, 9.59, 2.95], [9.76, 6.78, 2.94], [0.25, -0.06, 4.46], [2.91, 2.73, 4.31], [0.16, 5.48, 4.41], [2.92, 8.21, 4.36], [5.58, 0.01, 4.35], [8.35, 2.72, 4.42], [5.63, 5.47, 4.51], [8.38, 8.16, 4.3], [1.61, 1.4, 5.81], [4.18, 4.08, 5.81], [1.57, 6.84, 5.76], [4.27, 9.54, 5.78], [6.97, 1.35, 5.76], [9.72, 4.09, 5.79], [7.06, 6.87, 5.83], [9.67, 9.49, 5.8], [0.16, 2.72, 7.19], [2.95, 0.01, 7.19], [0.18, 8.15, 7.22], [2.9, 5.49, 7.2], [5.61, 2.73, 7.19], [8.35, 0.02, 7.17], [5.61, 8.19, 7.19], [8.39, 5.44, 7.2], [1.55, 4.11, 8.57], [4.26, 1.37, 8.64], [1.56, 9.55, 8.6], [4.27, 6.81, 8.58], [6.99, 4.11, 8.6], [9.69, 1.36, 8.57], [7.02, 9.54, 8.58], [9.69, 6.8, 8.65], [0.11, -0.02, 9.96], [2.94, 2.81, 9.99], [0.19, 5.43, 10.06], [2.95, 8.17, 9.97], [5.68, 0.02, 10.04], [8.34, 2.69, 9.97], [5.59, 5.45, 9.99], [8.36, 8.2, 10.03], [1.54, 1.37, 11.23], [4.3, 4.12, 11.44], [1.59, 6.85, 11.42], [4.3, 9.51, 11.41], [7.04, 1.39, 11.5], [9.62, 4.06, 11.41], [6.97, 6.81, 11.38], [9.68, 9.54, 11.44], [0.15, 2.63, 12.7], [2.92, 0.09, 12.64], [0.16, 8.19, 12.8], [2.98, 5.51, 12.82], [5.62, 2.75, 12.87], [8.34, -0.05, 12.91], [5.67, 8.17, 12.91], [8.3, 5.47, 12.81], [1.55, 4.08, 14.0], [4.24, 1.31, 14.15], [1.62, 9.61, 14.03], [4.21, 6.88, 14.38], [6.96, 4.12, 14.3], [9.74, 1.28, 14.25], [7.03, 9.52, 14.47], [9.69, 6.82, 14.15], [0.55, 0.19, 15.51], [2.64, 2.51, 15.36], [0.0, 5.22, 15.33], [3.27, 8.79, 15.52], [5.06, -0.45, 15.5], [8.7, 2.98, 15.48], [5.85, 5.77, 15.65], [8.26, 7.83, 15.76], [-1.08, 4.11, 15.93], [1.57, 1.4, 15.9], [7.06, 6.78, 16.07], [0.33, -0.61, 16.92], [3.09, 3.3, 16.71], [0.74, 5.87, 16.43], [2.51, 8.69, 17.0], [5.3, 0.03, 16.89], [8.16, 2.22, 16.82], [5.14, 5.41, 17.07], [8.96, 8.06, 17.24], [9.41, 7.74, 38.47], [3.94, 2.36, 38.42], [4.0, 7.95, 38.23], [1.9, 1.23, 37.22], [5.47, 3.77, 36.97], [2.9, 5.89, 37.23], [5.73, 9.61, 37.39], [8.15, 0.78, 37.39], [10.66, 3.64, 37.52], [7.91, 5.96, 37.3], [10.84, 9.2, 36.96], [13.5, 3.37, 18.26], [2.68, 1.89, 18.88], [-10.72, 11.17, 22.67], [19.79, 2.5, 28.71], [19.22, 7.59, 27.11], [12.86, 6.91, 28.39], [6.25, -0.72, 25.22], [14.53, -0.52, 30.85], [16.19, 15.05, 21.78], [-7.15, 8.79, 26.35], [10.07, 5.91, 18.33], [28.28, -5.87, 24.16], [10.02, 3.43, 35.06], [2.87, 3.16, 22.51], [12.87, -10.04, 31.93], [7.5, -0.93, 32.65], [3.05, 7.2, 22.7], [-7.48, 5.48, 28.82], [5.44, -11.29, 29.98], [7.56, 0.55, 20.58], [17.29, -4.22, 21.84], [16.91, -2.08, 21.63], [22.74, 2.72, 27.49], [-4.16, 6.28, 26.66], [14.17, 5.77, 22.0], [7.53, 3.62, 25.34], [-6.12, -4.93, 33.27], [29.1, 14.36, 29.74], [9.91, 10.99, 32.6], [16.51, -9.0, 29.53], [12.37, 0.78, 27.18], [20.87, 5.86, 29.07], [24.52, -7.87, 26.22], [6.23, 1.56, 35.83], [20.19, 12.76, 30.59], [10.79, 19.02, 35.7], [14.35, -3.27, 35.14], [11.48, 1.28, 20.22], [2.48, 5.21, 34.74], [30.66, 26.65, 24.27], [27.66, -8.39, 31.57], [5.33, 4.65, 18.47], [8.82, 2.5, 35.59], [9.21, 7.85, 32.53], [10.39, -1.94, 21.93], [7.1, 1.22, 21.96], [-5.95, -7.2, 28.8], [7.75, 8.41, 32.27], [13.16, -7.1, 28.65], [6.54, 4.93, 28.23], [5.94, -5.31, 19.64], [22.08, -3.02, 32.47], [11.21, -2.18, 34.27], [-3.6, 12.04, 28.51], [4.18, 8.24, 22.21], [17.74, -0.24, 27.08], [-1.07, 7.5, 18.51], [2.18, -3.56, 26.34], [9.3, 7.45, 35.59], [9.57, 15.54, 31.08], [11.03, 3.08, 25.59], [0.98, 6.98, 36.06], [15.75, 2.6, 32.84], [6.61, 0.86, 23.85], [11.3, -16.96, 23.48], [13.32, -3.67, 32.59], [7.84, 1.24, 35.88], [11.27, -15.96, 32.94], [25.02, 9.84, 33.02], [14.65, 12.4, 30.23], [21.3, 1.04, 21.39], [7.85, -6.35, 21.41], [11.99, 3.69, 31.99], [6.54, 7.59, 33.09], [6.54, -2.06, 27.89], [14.4, 2.52, 35.67], [8.43, 12.88, 24.33], [5.61, -17.76, 26.26], [10.67, 10.62, 25.06], [17.3, -4.95, 33.43], [8.3, 21.84, 34.87], [-7.51, 29.0, 24.37], [6.69, -0.81, 20.3], [13.28, 2.98, 30.53], [2.48, 6.46, 35.76], [5.8, 8.34, 29.72], [0.37, 8.24, 18.53], [10.92, -10.4, 30.91], [11.82, -12.42, 31.21], [15.36, 9.21, 24.45], [16.34, 14.2, 34.18], [7.85, 12.6, 32.96], [8.44, 0.25, 33.25], [1.31, -12.65, 27.2], [9.67, 4.9, 35.59], [1.99, 10.25, 19.04], [4.92, 12.84, 23.9], [0.72, 9.24, 23.45], [10.53, 4.49, 18.96], [20.7, 27.78, 26.93], [15.33, 8.49, 31.22], [6.49, -7.34, 18.26], [10.75, 4.71, 20.54], [10.62, -6.39, 32.3], [7.22, 5.85, 34.84], [13.66, 11.36, 33.32], [3.87, -17.16, 24.19], [13.82, 5.11, 30.7], [13.69, 9.72, 29.2], [5.14, 2.78, 35.71], [-2.87, 14.65, 27.24], [7.61, -4.24, 23.65], [12.49, 1.83, 24.05], [12.84, 0.78, 34.63], [33.62, 12.76, 29.69], [23.18, 16.38, 25.78], [25.32, 3.39, 32.39], [3.84, 4.2, 18.95], [9.25, 3.47, 18.8], [25.56, -4.85, 26.84], [3.16, 1.05, 23.11], [29.19, -2.67, 30.7], [13.85, 11.5, 21.2], [9.05, 7.76, 19.94], [1.99, 1.94, 35.77], [20.85, 1.46, 27.37], [21.34, 6.04, 25.06], [21.3, 3.92, 28.53], [-2.83, -15.6, 28.87], [21.98, -3.95, 30.44], [20.23, 6.58, 22.38], [18.85, 14.13, 31.73], [7.88, 2.73, 18.33], [7.88, -2.32, 22.36], [-0.43, 12.44, 24.28], [2.09, 11.65, 19.85], [15.96, 27.71, 25.32], [-8.27, 20.86, 23.61], [8.52, 6.05, 35.8], [9.81, 3.58, 33.4], [20.94, 13.31, 22.23], [9.74, 4.47, 22.15], [10.0, -2.95, 28.35], [-1.74, 22.04, 20.77], [28.38, -9.2, 25.86], [1.59, 18.6, 22.48], [19.65, -3.44, 25.11], [14.98, 7.96, 33.29], [4.28, 1.12, 33.21], [10.56, 10.44, 27.12], [9.23, 7.99, 21.54], [8.64, -1.11, 26.85], [3.91, 15.27, 22.53], [11.98, 14.87, 18.37], [14.63, -10.55, 25.39], [15.45, 13.09, 26.04], [1.31, 9.38, 17.87], [0.65, 13.76, 35.42], [5.91, -14.16, 24.37], [13.44, 16.08, 32.78], [4.72, 0.9, 27.67], [7.11, -5.96, 32.42], [-0.24, -0.55, 29.2], [6.4, 5.19, 21.14], [24.82, -0.41, 27.24], [11.49, -3.05, 24.99], [12.76, 3.84, 24.51], [16.33, -0.62, 22.91], [11.75, 8.52, 29.31], [27.02, -4.49, 29.17], [-3.39, 1.5, 19.28]]}, "run_times": ["r²SCAN relaxation (289 atoms): 192 s on 16 vCPUs (AMD EPYC).", "r²SCAN single point with a search for lower states in the DFT code (289 atoms): 392 s on 32 vCPUs (Intel Xeon).", "HSE06 relaxation (289 atoms): 46 s on one H200.", "HSE06 single point with a search for lower states in the DFT code (289 atoms): 80 s on one H200.", "HISS single point with a search for lower states in the DFT code (289 atoms): 98 s on one H200.", "TASK single point with a search for lower states in the DFT code (289 atoms): 223 s on 32 vCPUs (AMD EPYC)."]}